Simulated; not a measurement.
{"formula": "CsAgSeBr6", "space_group": "P312", "property": "electric field gradients and quadrupole couplings", "method": {"name": "r²SCAN+rVV10", "program": "dft", "known_error": "In our tests on 74 crystals, 83 quadrupole couplings of various elements lay typically 10% from the measured ones, and within 25% four times in five, though small ones can be far off."}, "notes": ["The gradients are for atoms at rest. Vzz is the tensor's principal value of largest size. A coupling is the size of eQVzz/h, for the isotope's tabulated quadrupole moment Q (Stone, IAEA, INDC(NDS)-0833, 2021).", "The remaining notes are on the crystal's structure and ground state.", "r²SCAN+rVV10 puts Cu's and Ag's filled d levels too high, so such a compound's gap is typically 1 to 2 eV too narrow, and can close."], "structure": {"cell": {"a": 7.053, "c": 7.924}, "sites": [["Cs", "1a", 0, 0, 0], ["Ag", "1d", "1/3", "2/3", 0.5], ["Se", "1f", "2/3", "1/3", 0.5], ["Br", "6l", 0.3766, 0.0261, 0.69]], "relaxed_in": "r²SCAN+rVV10", "starting_structure": "a calculated one from the Alexandria database"}, "values": {"sites": {"Cs": {"Vzz_1e21_V_per_m2": -5.45, "asymmetry": 0.0, "isotope": "133Cs", "quadrupole_coupling_size_MHz": 0.452, "highest_NQR_line_MHz": 0.097}, "Ag": {"Vzz_1e21_V_per_m2": 1.67, "asymmetry": 0.0}, "Se": {"Vzz_1e21_V_per_m2": 0.37, "asymmetry": 0.0}, "Br": {"Vzz_1e21_V_per_m2": 46.5, "asymmetry": 0.28, "Vzz_axis": "towards a neighbouring Se", "isotope": "79Br", "quadrupole_coupling_size_MHz": 347, "highest_NQR_line_MHz": 176}}}, "ground_state": {"method": "r²SCAN+rVV10", "program": "dft", "energy_above_hull_meV_per_atom": 101, "magnetic_order": "none"}, "notes_on_the_results": {"notes": ["By Löwdin's projections, Br's p orbital along the axis of Vzz holds 1.48 electrons, and the two across it 1.92 each on average. These counts move charge from anions to cations, so they compare only between sites with like neighbours, and to about 0.03 electron. In our tests such counts followed large changes of a gradient, but not always those of about 10%.", "The remaining notes are on the crystal's structure and ground state.", "The crystal's relaxation began in space group C2 with 9 atoms in the primitive cell, and ended within 0.03 Å of the higher symmetry of space group P312."]}, "run_times": {"this_property": ["r²SCAN+rVV10 single point with electric field gradients (9 atoms, 108 k-points): 43 s on 4 vCPUs (Intel Xeon).", "r²SCAN+rVV10 single point (9 atoms, 108 k-points): 84 s on 4 vCPUs (Intel Xeon).", "Together these used 8.5 vCPU-minutes."]}}